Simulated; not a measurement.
{"material": "amorphous Sb₃₉Se₄₀Te₂₁", "nominal_atomic_percent": {"Sb": 39.0, "Se": 40.0, "Te": 21.0}, "how_its_cells_were_made": "A learned potential (a NEP) cooled 6 melts of about 100 atoms (starting temperature 1200 K) at 0.7 to 2.1 K/ps, under 0.3 GPa, and another, PET-MAD, annealed them. VASP, in r²SCAN+rVV10 without spin, then relaxed each glass's atoms and volume at 0 K. The melts were cooled under a load, which was chosen to bring six trial glasses near their measured densities. So fast a quench leaves more disorder than a real glass has, and the composition may really crystallise or unmix.", "remarks": ["Some of these results are doubtful; see the notes after them."], "cell": "Number 1 of 5. One cell's values scatter about the glass's.", "atoms_in_the_cell": {"Sb": 38, "Se": 39, "Te": 21}, "structure": {"method": "A learned potential's quench, last relaxed in r²SCAN+rVV10 by our DFT code.", "cubic_cell_side_angstrom": 14.609, "positions_angstrom": {"Sb": [[3.62, 12.17, 2.79], [7.09, 14.54, 12.39], [1.4, 8.2, 14.13], [7.02, 9.31, 11.63], [11.47, 14.38, 6.55], [4.59, 1.42, 3.96], [3.36, 6.3, 9.62], [13.59, 4.38, 13.34], [7.03, 3.91, 10.23], [10.46, 6.76, 4.44], [10.54, 12.29, 12.33], [10.56, 1.54, 12.21], [6.87, 4.21, 0.63], [7.66, 8.18, 0.89], [2.67, 4.04, 6.96], [4.74, 6.1, 3.94], [11.05, 5.2, 7.95], [13.17, 10.5, 8.22], [4.1, 0.78, 10.04], [8.33, 8.45, 7.74], [7.6, 13.91, 7.07], [1.78, 14.56, 6.83], [8.34, 10.03, 4.0], [2.92, 3.44, 12.95], [2.24, 9.03, 7.1], [8.79, 1.47, 3.74], [14.24, 10.42, 12.0], [10.09, 6.59, 12.03], [5.51, 11.25, 8.24], [0.19, 2.3, 9.79], [1.41, 0.83, 1.24], [7.85, 12.48, 1.4], [0.54, 11.45, 4.81], [0.82, 6.86, 3.54], [13.83, 7.12, 10.83], [14.26, 12.15, 1.15], [4.09, 10.92, 12.35], [12.41, 2.51, 4.23]], "Se": [[6.1, 10.71, 1.99], [9.62, 9.78, 1.66], [6.82, 1.38, 9.96], [9.32, 14.07, 10.77], [3.91, 8.68, 13.78], [3.09, 8.16, 3.9], [10.21, 3.52, 3.09], [7.91, 12.02, 13.45], [9.72, 12.42, 6.53], [5.07, 6.04, 1.29], [1.31, 6.11, 1.08], [11.75, 14.56, 3.94], [0.98, 10.29, 9.1], [6.14, 9.25, 6.5], [12.8, 10.7, 14.19], [3.01, 11.38, 6.02], [1.98, 14.29, 3.58], [1.59, 10.55, 2.01], [13.71, 12.68, 6.82], [8.49, 1.63, 13.89], [14.56, 9.08, 5.79], [1.42, 6.4, 12.22], [11.73, 14.17, 13.57], [13.01, 4.63, 10.77], [12.87, 12.05, 10.43], [9.31, 8.98, 12.83], [5.16, 13.08, 10.57], [4.15, 9.68, 9.9], [11.4, 3.23, 14.02], [12.35, 7.26, 13.19], [7.49, 7.62, 3.52], [4.01, 1.08, 12.61], [9.51, 3.69, 10.65], [3.29, 3.76, 10.14], [3.83, 13.24, 0.39], [3.22, 2.59, 1.01], [4.6, 5.77, 7.32], [12.51, 5.84, 5.87], [10.46, 9.13, 5.49]], "Te": [[12.58, 10.86, 3.18], [5.75, 4.87, 12.67], [9.26, 5.83, 0.44], [9.04, 1.73, 6.6], [7.04, 7.06, 9.93], [6.39, 13.67, 4.53], [13.21, 8.31, 2.25], [12.15, 1.33, 9.7], [2.66, 4.09, 4.09], [6.68, 3.36, 4.01], [5.93, 0.02, 0.94], [0.85, 6.32, 8.2], [14.6, 2.09, 6.63], [4.34, 1.48, 6.82], [14.22, 2.93, 2.14], [0.34, 1.89, 12.71], [8.6, 5.69, 6.49], [11.1, 7.7, 9.34], [8.1, 10.96, 9.61], [1.58, 12.26, 12.84], [1.36, 14.2, 9.62]]}}, "density": {"method": "The volume that VASP's r²SCAN+rVV10 gave after the learned potential's quench.", "known_error": "It was about 4% under the measured density in 32 chalcogenide glasses and films.", "g_per_cm3": 5.53}, "thermal_conductivity": {"method": "Calculated by the harmonic theory of Allen and Feldman, in r²SCAN+rVV10 without spin, by our plane-wave PAW DFT code. That relaxed the cell's atoms again at its volume, to 0.003 eV/Å, and found its force constants by perturbation theory, at 300 eV and Γ. They were interpolated to 4×4×4 wavevectors. The long-ranged forces of the Born charges are left out in this cell, where the filled and empty levels at that k-point, which may be a defect's, lie within 0.5 eV, and the levels there are smeared by 0.05 eV. A mode's diffusivity sums its couplings to the others by the heat flux, and we gave that sum's delta function a Gaussian's standard deviation of 0.32 meV, which is four spacings of the lower half of the modes. The modes have Bose–Einstein statistics, and the structure is frozen at every temperature. Anharmonicity, the long free paths of sound waves, any electrons' heat and a film's interfaces are left out.", "known_error": "It usually reads low, and it failed its check on changes. For about 35 chalcogenide glasses and films at room temperature, it gave a median of about 0.75 of the measured value, and 0.6 to 1.15 for eight in ten. Most bulk selenides read about 0.7, as did Ge₂Sb₂Te₅, the best-measured film, while one laboratory's films and two Te-rich glasses mostly read high. It followed the changes among bulk Ge–Ga–Se glasses, but among like tellurides it did worse than assuming none. Other temperatures are unchecked, and many such glasses soften or crystallise below 600 K.", "at_300_k_w_per_m_k": 0.172, "along_x_y_and_z_at_300_k_w_per_m_k": [0.171, 0.159, 0.185], "by_temperature_w_per_m_k": {"100 K": 0.156, "150 K": 0.165, "200 K": 0.169, "250 K": 0.171, "300 K": 0.172, "400 K": 0.173, "500 K": 0.173, "600 K": 0.173}}, "notes_on_the_results": {"remarks": ["2 of the 6 melts showed Bragg peaks at first, and ended amorphous only when cooled again, faster.", "1 of the 6 melts ended with crystallites or stacked layers, and is left out."]}, "run_times": ["r²SCAN+rVV10 relaxation, perturbation theory and Allen–Feldman sums in our DFT code (98 atoms): 1,085 s on 16 vCPUs (AMD EPYC)."]}